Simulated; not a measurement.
{"formula": "Y5In2Bi", "space_group": "I4/mcm", "property": "plasma frequency and Fermi velocity", "method": {"name": "r²SCAN", "program": "The DFT code and BoltzTraP2 26.3.1", "known_error": "In our tests on 28 metals, its plasma frequencies missed the measured ones by 13% in the median and were mostly too high, most of all in the magnets Fe and FeSn, at 1.7 and 2.6 times the measured."}, "notes": ["BoltzTraP2 interpolated the bands from 301 irreducible k-points. The sums over the Fermi surface are at 300 K, without spin–orbit coupling. The plasma frequency is Drude's, unscreened. All electrons are taken to have one mean free path λ, which isn't calculated. Correlations that make electrons heavier are left out.", "These are the figures of the magnetic order that is given, and can change much with that order."], "caution": "The crystal's structure or ground state is in some doubt; see the notes after the results.", "structure": {"cell": {"a": 8.18, "c": 13.963}, "sites": [["Y", "4c", 0, 0, 0], ["Y", "16l", 0.1591, 0.6591, 0.149], ["In", "8h", 0.3651, 0.8651, 0], ["Bi", "4a", 0, 0, 0.25]], "relaxed_in": "r²SCAN", "starting_structure": "a calculated one from the Alexandria database"}, "values": {"plasma_frequency_eV": 1.83, "rms_fermi_velocity_1e5_m_per_s": 2.31, "resistivity_times_mean_free_path_1e-16_ohm_m2": 38.6, "lowest_plasma_frequency_eV": 1.65, "highest_plasma_frequency_eV": 1.91, "resistivity_times_mean_free_path_along_best_axis_1e-16_ohm_m2": 35.7, "resistivity_times_mean_free_path_along_worst_axis_1e-16_ohm_m2": 45.9, "spin_polarisation_of_current_percent": 45}, "ground_state": {"method": "r²SCAN", "program": "dft", "energy_above_hull_meV_per_atom": 38, "magnetic_order": "ferromagnetic"}, "notes_on_the_results": {"notes": ["The plasma frequency is 1.91 eV in the ab plane and 1.65 along c, with a root mean square of 1.83.", "The resistivity times λ is 35.7 × 10⁻¹⁶ Ω m² in the ab plane and 45.9 along c, with a harmonic mean of 38.6.", "The mean plasma frequency is 1.55 eV for the majority spin and 0.96 eV for the minority spin, which add in squares. In these sums the two spins have 0.60 and 0.10 states per eV and atom, with root-mean-square velocities of 2.12 and 3.23 × 10⁵ m/s. With one relaxation time, the current's spin polarisation is 45%, in favour of the majority spin.", "The remaining notes are on the crystal's structure and ground state.", "DFT often gives a metal weak moments that the real one lacks, so this one's may not be real."]}, "run_times": {"this_property": ["r²SCAN single point with band energies, 7 runs (16 atoms, 200 k-points, spin-polarised): from 21 s (bands at 27 k-points) to 2.4 min (bands at 320 k-points) on 16 vCPUs, summing to 9.5 min.", "BoltzTraP2, band interpolation and Boltzmann transport, 4 runs (16 atoms): from 3 s (18 bands, 27 irreducible k-points) to 5 s (19 bands, 301 irreducible k-points) on 4 vCPUs (AMD EPYC), summing to 16 s.", "Together these used 2.6 vCPU-hours."]}}